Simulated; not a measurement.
{"formula": "NaBiO3", "space_group": "R-3", "property": "lattice thermal conductivity", "of": {"temperature_K": 300}, "method": {"name": "the phonons' Boltzmann equation with three-phonon, four-phonon and isotope scattering, and wave-like tunnelling between branches, on forces from r²SCAN", "program": "The DFT code, phono3py 4.13 and FourPhonon 1.3, with our own scripts for the force constants", "known_error": "In our test of r²SCAN near 300 K on 44 crystals that are bonded in three dimensions, it lay typically 13% above single crystals' measured values and 50% above polycrystals', and one in ten was off by a factor of 2."}, "notes": ["The conductivity is a mean over directions, for the perfect lattice as it is at 0 K, whether or not that survives to this temperature.", "The force constants were fitted to the forces in 142 randomly displaced supercells, with Born charges found by perturbation theory with r²SCAN.", "The strongest bonds set the cubic forces' share, which says little of a loosely held atom.", "The carriers' medians are weighted by the heat that each mode carries, and that of the free path needn't be the product of the other two. These medians follow whichever modes still carry the heat, so more scattering can raise them.", "The carriers' speed along a direction is only its part that way, and the figures that name no direction are of the mean.", "Branches are counted from the lowest at each wavevector.", "The phonons' mesh has 1,089 wavevectors, and a listed mode's share of the heat is that of all its equivalent wavevectors together. The modes nearest Γ also stand for the longer waves that the mesh misses, so their shares, and those of the lowest frequencies, depend on the mesh.", "Tunnelling between branches is in the conductivity, and is left out of the shares of the heat and of the medians.", "Wavevectors q are in the reciprocal axes of the conventional cell.", "The vibrations are calculated without spin–orbit coupling, which can shift them with such heavy atoms.", "The remaining notes are on the crystal's structure and ground state.", "The gap in r²SCAN is typically 20 to 30% too narrow, by our tests."], "structure": {"cell": {"a": 5.586, "c": 15.893}, "sites": [["Na", "6c", 0, 0, 0.1388], ["Bi", "6c", 0, 0, 0.3433], ["O", "18f", 0.0169, 0.3869, 0.9254]], "relaxed_in": "r²SCAN", "starting_structure": "a measured one from the Crystallography Open Database"}, "values": {"conductivity_W_per_m_K": 5.2, "conductivity_by_axis_W_per_m_K": {"a": 6.5, "b": 6.5, "c": 2.4}, "isotopically_pure_conductivity_W_per_m_K": 5.2, "conductivity_in_100_nm_grains_W_per_m_K": 3.4, "conductivity_by_axis_within_one_100_nm_grain_W_per_m_K": {"a": 4.3, "b": 4.3, "c": 1.6}, "frequency_below_which_heat_is_carried_in_100_nm_grains_cm-1": {"50%": 61, "90%": 180}, "percent_of_heat_by_the_lowest_three_branches_in_100_nm_grains": 67, "lattice_thermal_diffusivity_mm2_per_s": 2.2, "isochoric_heat_capacity_MJ_per_m3_K": 2.35, "heat_carriers": {"median_free_path_nm": 33, "median_speed_km_per_s": 2.4, "median_lifetime_ps": 14, "percent_of_heat_capacity_that_carries_half_the_heat": 1.1}, "heat_carriers_along_the_best_direction": {"median_speed_km_per_s": 1.9, "median_lifetime_ps": 12, "percent_of_heat_capacity_that_carries_half_the_heat": 0.7}, "heat_carriers_along_the_worst_direction": {"median_speed_km_per_s": 1.5, "median_lifetime_ps": 19, "percent_of_heat_capacity_that_carries_half_the_heat": 0.29}, "frequency_below_which_heat_is_carried_cm-1": {"50%": 52, "90%": 160}, "percent_of_heat_by_frequency_cm-1": {"0 to 20": 7, "20 to 40": 33, "40 to 60": 21, "60 to 80": 14, "80 to 100": 6, "100 to 120": 6, "120 to 140": 1, "140 to 160": 2, "160 to 180": 4, "180 to 200": 2, "over 200": 4}, "percent_of_heat_by_branch": {"1": 17, "2": 27, "3": 33, "4": 10, "5": 1, "6": 1, "7 to 30": 11}, "modes_that_carry_the_most_heat": [{"branch": 3, "at": "q = (1/11, 0, 0)", "equivalent_wavevectors": 6, "frequency_cm-1": 31, "speed_km_per_s": 4.9, "lifetime_ps": 78, "percent_of_heat": 10.1}, {"branch": 2, "at": "q = (1/11, 0, 0)", "equivalent_wavevectors": 6, "frequency_cm-1": 16, "speed_km_per_s": 2.5, "lifetime_ps": 120, "percent_of_heat": 4.2}, {"branch": 3, "at": "q = (1/11, 1/11, 0)", "equivalent_wavevectors": 6, "frequency_cm-1": 53, "speed_km_per_s": 4.6, "lifetime_ps": 25, "percent_of_heat": 2.2}, {"branch": 2, "at": "q = (1/11, 0, 1/3)", "equivalent_wavevectors": 6, "frequency_cm-1": 23, "speed_km_per_s": 2.5, "lifetime_ps": 68, "percent_of_heat": 2.1}, {"branch": 2, "at": "q = (0, 1/11, 1/3)", "equivalent_wavevectors": 6, "frequency_cm-1": 23, "speed_km_per_s": 2.4, "lifetime_ps": 67, "percent_of_heat": 2.1}, {"branch": 3, "at": "q = (1/11, 0, 1/3)", "equivalent_wavevectors": 6, "frequency_cm-1": 36, "speed_km_per_s": 4.2, "lifetime_ps": 21, "percent_of_heat": 1.9}, {"branch": 3, "at": "q = (1/11, 1/11, 1/3)", "equivalent_wavevectors": 6, "frequency_cm-1": 54, "speed_km_per_s": 4.3, "lifetime_ps": 24, "percent_of_heat": 1.8}, {"branch": 2, "at": "q = (1/11, 1/11, 0)", "equivalent_wavevectors": 6, "frequency_cm-1": 27, "speed_km_per_s": 2.4, "lifetime_ps": 72, "percent_of_heat": 1.8}], "heat_capacity_weighted_anharmonic_linewidth_percent_of_frequency": 2.1, "cubic_forces_at_classical_thermal_displacements_percent_of_harmonic": 16, "four_phonon_percent_of_heat_carrying_phonons_scattering": 8, "tunnelling_percent_of_conductivity": 4}, "ground_state": {"method": "r²SCAN", "program": "dft", "energy_above_hull_meV_per_atom": 0, "magnetic_order": "none"}, "notes_on_the_results": {"notes": ["The conductivity would be 9% higher without four-phonon scattering, and 1% lower in the relaxation-time approximation.", "Our own correction for the longest sound waves, which phono3py's mesh samples poorly, gives 11% of the conductivity.", "The grains' walls are taken to scatter every phonon. The conductivity in grains includes 0.20 W/(m K) of tunnelling, which was calculated again with the walls' scattering added to the modes' widths. The values by axis within one grain include tunnelling.", "Tunnelling isn't calculated again for the mean values without four-phonon scattering and with one isotope of each element, but is held at 0.20 W/(m K).", "By the fitted force constants, the lowest optical mode at Γ is 100 cm⁻¹, moving the atoms mostly along c, with 94% of its kinetic energy on Bi; and the lowest mode of the waves that double the cell, at q = (0, 0, 3/2), is 39 cm⁻¹, moving the atoms mostly perpendicular to c, with 82% of its kinetic energy on Bi and 15% on O. Under 40 cm⁻¹ the fit can be off by tens of cm⁻¹, and can hide a weak instability. A mode can be low because its atoms are heavy, so these shares needn't show which atom is held most loosely.", "A separate calculation of its harmonic spectrum, by frozen waves, found no imaginary mode at its own wavevectors."]}, "run_times": {"this_property": ["Drawing of randomly displaced supercells: 2 s on 4 vCPUs (AMD EPYC).", "r²SCAN single point, 13 runs: from 7 s (30 atoms, 36 k-points) to 24 s (50 atoms, 2×2×2 k-mesh) on 16 vCPUs, summing to 2.3 min.", "r²SCAN single point, 133 runs: from 8 s (30 atoms, 12 k-points) to 69 s (50 atoms, 9 k-points) on 4 vCPUs, summing to 46 min.", "r²SCAN DFPT permittivity and Born charges with their ground state (10 atoms, 100 k-points, further k-points of its own for the field's response): 8 s on 16 vCPUs (AMD EPYC).", "phono3py and FourPhonon, phonon Boltzmann transport with three-phonon scattering and randomly sampled four-phonon processes, after a fit of force constants to given forces (10 atoms, 1,089 three-phonon q-points): 3.7 min on 16 vCPUs (Intel Xeon).", "Together these used 4.7 vCPU-hours."]}}